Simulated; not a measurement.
{"formula": "Cs2ThMo3O12", "space_group": "Pnnm", "property": "effective masses", "method": {"name": "r²SCAN without spin–orbit coupling or phonons, as the bare bands' conductivity masses, averaged over each edge's carriers at 300 K", "program": "The DFT code and BoltzTraP2 26.3.1"}, "notes": ["A carrier's mass is the harmonic mean over directions.", "The distance to the next band is the least at one k-point, among the states within 0.1 eV of the edge.", "A density-of-states mass gives the effective density of states at 300 K, and can lie under the conductivity mass where a band isn't parabolic.", "Values are capped at 50 mₑ. A heavier mass is only rough, and the interpolation's noise can make it far too light.", "In reality an actinide's 5f bands are much changed by spin–orbit coupling and by correlation, which are left out, so the figures for any edge that is made of them are only a rough guide.", "Coordinates of k are in the reciprocal axes of the conventional cell.", "The remaining notes are on the crystal's structure and ground state.", "In a wide-gap oxide of Ti, V, Nb, Ta, Mo or W, the gap in r²SCAN is typically 0 to 15% below the measured edge of absorption, by our tests."], "caution": "Some of these results are doubtful; see the notes after them.", "structure": {"cell": {"a": 5.259, "b": 9.823, "c": 27.043}, "sites": [["Cs", "4e", 0, 0, 0.2462], ["Cs", "4f", 0, 0.5, 0.4219], ["Th", "4e", 0, 0, 0.42], ["Mo", "4g", 0.0062, 0.3027, 0], ["Mo", "8h", 0.0051, 0.7006, 0.1479], ["O", "4g", 0.1191, 0.8583, 0], ["O", "4g", 0.254, 0.5724, 0], ["O", "8h", 0.1347, 0.1412, 0.1435], ["O", "8h", 0.1366, 0.6981, 0.2062], ["O", "8h", 0.2134, 0.3185, 0.0517], ["O", "8h", 0.2411, 0.4304, 0.145], ["O", "8h", 0.2431, 0.1885, 0.399]], "relaxed_in": "r²SCAN", "starting_structure": "a measured one from the Crystallography Open Database"}, "values": {"electron_mass_mₑ": 12, "electron_masses_by_direction_mₑ": {"along a": 4.5, "along b": 36, "along c": "over 50"}, "electron_density_of_states_mass_mₑ": 12, "effective_density_of_conduction_states_at_300_K_per_cm3": 1.1e+21, "conduction_bottom_at": "near k = (0.35, 0.3, 0)", "distance_to_the_next_conduction_band_eV": 0.0, "hole_mass_mₑ": 34, "hole_masses_by_direction_mₑ": {"along b": 23, "along a": 29, "along c": "over 50"}, "hole_density_of_states_mass_mₑ": 15, "effective_density_of_valence_states_at_300_K_per_cm3": 1.5e+21, "valence_top_at": "Γ", "distance_to_the_next_valence_band_eV": 0.0}, "ground_state": {"method": "r²SCAN", "program": "dft", "energy_above_hull_meV_per_atom": 0, "magnetic_order": "none"}, "notes_on_the_results": {"notes": ["Electrons, whose edge lies at a point near k = (0.35, 0.3, 0): 4.49 mₑ along a, 36.4 along b and over 940 along c, with a harmonic mean of 12.0. Their density-of-states mass, with all bands and valleys, is 12.4 mₑ. At the edge's own wavevector, the next band lies 0.01 eV higher. Among the states within 0.1 eV of the edge, that vertical distance falls to zero.", "Holes, whose edge lies at Γ: 22.6 mₑ along b, 29.1 along a and 95 along c, with a harmonic mean of 33.6. Their density-of-states mass, with all bands and valleys, is 15.2 mₑ. At the edge's own wavevector, the next band lies 0.02 eV lower. Among the states within 0.1 eV of the edge, that vertical distance falls to zero."], "on_the_method": {"known_error": "We have no test on bands as narrow as its electrons' and holes', whose masses depend strongly on the functional, and whose real carriers often hop as small polarons."}}, "run_times": {"this_property": ["r²SCAN single point with band energies, 8 runs (72 atoms, 15 k-points): from 31 s (bands at 1 k-point) to 6.1 min (bands at 160 k-points) on 16 vCPUs (Intel Xeon), summing to 23 min.", "BoltzTraP2, band interpolation and Boltzmann transport (72 atoms, 38 bands, 130 irreducible k-points): 5 s on 4 vCPUs (AMD EPYC).", "Together these used 6.2 vCPU-hours."]}}